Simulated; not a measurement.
{"formula": "MgSe2", "space_group": "R-3m", "property": "orbital make-up of the electronic states", "method": {"name": "r²SCAN, with Löwdin's projections of the states", "program": "our DFT code", "known_error": "In our tests on 61 crystals, our DFT code and VASP agreed within 0.05 eV on a centre and 1 point on a share nine times in ten, but another choice of orbitals often changes a share by 10 to 60% of itself, and typically moves a centre by 0.1 eV, or by 0.3 for an early metal's d and 0.7 for a metal's p."}, "notes": ["Our DFT code projects the states on free atoms' orbitals, made orthogonal by Löwdin's method, and our own script averages over energy, so counts and shares are approximate.", "A shell's centre is the mean energy of the middle 80% of its filled states, over all its element's atoms, and its marks are the means around their 10% and 90% points. Its count includes its share of the bonds, so a formally empty shell has one too.", "Energies are from the valence-band top, and states are counted down to −17 eV. A shell may have gaps between its marks, so its centre is a mean and needn't be a level. Weight in a distant band can pull a mark far out, and the centre too.", "The shares of the highest filled and the lowest empty state are means over any states that are degenerate with them. Those within 0.3 eV can differ, since a flatter band nearby can outweigh that state.", "The rest of the states lies in shells that aren't named, such as most elements' outer s, or in no orbital, as between the atoms. Most metals' empty p shells aren't projected on, so their neighbours' counts and shares take in part of that weight.", "These states are calculated without spin–orbit coupling, which would split Se 4p."], "caution": "The crystal's structure or ground state is in some doubt; see the notes after the results.", "structure": {"cell": {"a": 4.176, "c": 14.786}, "sites": [["Mg", "3a", 0, 0, 0], ["Se", "6c", 0, 0, 0.4196]], "relaxed_in": "r²SCAN", "starting_structure": "a guess, made by putting other elements into another crystal's structure, and relaxing or resizing it with learned potentials"}, "values": {"filled_shells": {"Se 4p": {"electrons_per_atom": 4.7, "centre_eV": -2.9, "lower_mark_eV": -5.5, "upper_mark_eV": -0.8}}, "shares_within_0.3_eV_of_the_valence_band_top_percent": {"Se 4p": 97, "the rest": 3}, "shares_within_0.3_eV_of_the_conduction_band_bottom_percent": {"Se 4p": 71, "the rest": 29}, "shares_of_the_highest_filled_state_percent": {"Se 4p": 98, "the rest": 2}, "shares_of_the_lowest_empty_state_percent": {"Se 4p": 61, "the rest": 39}}, "ground_state": {"method": "r²SCAN", "program": "our DFT code", "energy_above_hull_meV_per_atom": 117, "magnetic_order": "none"}, "notes_on_the_results": {"notes": ["The remaining notes are on the crystal's structure and ground state.", "The crystal lies 117 meV per atom above another structure of this formula, one from the Materials Project in space group Pa-3.", "In r²SCAN, a gap as narrow as this crystal's is often half the real one, or less."]}, "run_times": {"this_property": ["Our DFT code, r²SCAN single point with density of states (3 atoms, 8×8×8 k-mesh, 16×16×16 k-mesh for the density of states): 24 s on 4 vCPUs (Intel Xeon)."]}}